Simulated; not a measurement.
{"formula": "Ba3Ag2Zn9", "space_group": "Immm", "property": "optical response and colour of a metal", "method": {"name": "r²SCAN", "program": "dft", "known_error": "In our tests on 21 metals, its reflectance near 633 nm missed the measured one by 4 percentage points in the median, but by 19 to 28 in copper, TiN and AuAl₂, and in an earlier test by 38 in VN."}, "notes": ["The spectrum is that of independent particles, without local fields or spin–orbit coupling. The free electrons' damping isn't calculated, but taken as 0.1 eV. The transitions between bands are smeared by 0.1 eV, and their lifetimes, which would smooth peaks and dips, are left out.", "A reflectance is a flat surface's at normal incidence, and the colour is that of its mirror reflection in daylight. They and ε are means over polarisations. The film is free-standing and has that mean ε, and the sunlight is AM1.5G. The sphere is far smaller than the wavelength, and a value for a range is a mean over photon energy.", "The lowest plasmon is taken as the first energy at which ε₁ rises through zero with an ε₂ under 2, or under 5 if that zero is sharp. The strongest peak of energy loss can lie far higher. Over 8 eV ε₁ often grazes zero, so the plasmon can be many eV wide, and another zero could have counted. Its energy hasn't been tested against measurement."], "caution": "The crystal's structure or ground state is in some doubt; see the notes after the results.", "values": {"unscreened_plasma_energy_of_free_electrons_eV": 3.78, "least_unscreened_plasma_energy_over_polarisations_eV": 3.0, "polarisation_of_plasmon_and_onset": "along c", "lowest_plasmon_eV": 9.13, "interband_onset_eV": null, "reflectance_percent": {"450 nm": 54, "550 nm": 55, "633 nm": 56, "650 nm": 57}, "permittivity_at_633_nm": {"ε1": -4.9, "ε2": 14}, "interband_ε2": {"0.5 eV": 87, "0.75 eV": 46, "1 eV": 28, "1.25 eV": 23, "1.5 eV": 18, "2 eV": 14, "3 eV": 9.3, "5 eV": 3.8}, "plasmonic_quality_−ε1/ε2_at_633_nm": 0.36, "colour_CIELAB": {"L*": 79, "a*": 1, "b*": 0, "C*": 1}, "sunlight_absorbed_by_an_opaque_piece_percent": 36, "daylight_through_a_10_nm_film_percent": 30, "width_of_hyperbolic_range_eV": 0.0, "absorption_of_a_small_sphere_in_water_um2_per_um3": {"400 to 700 nm": 21, "700 to 1350 nm": 5.9}, "mean_interband_ε2_from_800_to_2500_nm": 35}, "structure": {"cell": {"a": 4.544, "b": 11.173, "c": 12.842}, "sites": [["Ba", "2a", 0, 0, 0], ["Ba", "4i", 0, 0, 0.3039], ["Ag", "4h", 0, 0.2508, 0.5], ["Zn", "2d", 0.5, 0, 0.5], ["Zn", "8l", 0, 0.2922, 0.1037], ["Zn", "8l", 0, 0.301, 0.3025]], "relaxed_in": "r²SCAN", "starting_structure": "a guess, made by putting other elements into a known structure and scaling its cell"}, "ground_state": {"method": "r²SCAN", "program": "dft", "energy_above_hull_meV_per_atom": 101, "magnetic_order": "none"}, "notes_on_the_results": {"notes": ["The free electrons' plasma energy is 3.78 eV (3.9 along a, 3.0 along b and 4.3 along c). The plasmon is given for light polarised along c, where the crystal conducts best. With the transitions between bands, the lowest plasmon lies at 9.13 eV, where that polarisation's ε₁ rises through zero and ε₂, with the free electrons' part, is 0.89.", "For light polarised along c, the ε₂ of the transitions between bands is already over 1 at 0.3 eV, the lowest energy that is looked at, so no onset is given. A clear window, in which it stays under 1 just above the plasmon, is looked for only where the plasmon lies under 5 eV.", "At 633 nm, depending on the polarisation, it reflects 58% along a, 56% along b and 55% along c, a contrast of 2 points by the unrounded values.", "The absorption of a small sphere of it in water has no strong, clear peak between 0.5 and 5 eV, but rises to 133 μm² per μm³ by 5 eV. The sphere's plasmon needs ε₁ near −3.5 and a small ε₂.", "From 1.14 eV to 1.23 eV, ε₁ is negative for one polarisation and positive for another. But to count as hyperbolic it has to be larger in size than ε₂ in both, and no such range is 0.05 eV wide. Within that stretch it comes nearest at 1.20 eV, where ε is 0.67 + 31i along a, −18 + 19i along b and −28 + 24i along c.", "The remaining notes are on the crystal's structure and ground state.", "The crystal's relaxation moved far from the starting structure."]}, "run_times": {"this_property": ["r²SCAN single point with independent-particle optics (14 atoms, 192 k-points, 197 bands, k·p interpolation between the k-points): 4.8 min on 4 vCPUs (Intel Xeon)."]}}